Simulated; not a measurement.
{"formula": "MgGaAl14", "space_group": "Amm2", "property": "Bader charges", "method": {"name": "r²SCAN, with Bader's analysis of the density", "program": "our DFT code", "known_error": "In our tests on over 100 crystals, our DFT code's and VASP's mean charges of an element differed by 0.01 e in the median, and by about 0.3 e at most, in perchlorates, where our DFT code's match a calculation with all the electrons."}, "notes": ["Sites are numbered by element in the order of the structure's list, and are given only where an element's atoms differ by 0.05 e or more.", "A Bader charge is not an oxidation state: in a salt it's usually smaller, and in an alloy it also counts how the atoms share the space.", "Our own script averages the atoms' charges, and gives any maximum of the density on a bond between two like atoms of a non-metal or metalloid to those atoms.", "Electrons between the atoms, as in an electride, count as an atom's unless the density has a maximum there."], "structure": {"cell": {"a": 9.399, "b": 5.652, "c": 9.856}, "sites": [["Mg", "2a", 0, 0, 0], ["Ga", "2a", 0, 0, 0.4974], ["Al", "2b", 0.5, 0, 0.0007], ["Al", "2b", 0.5, 0, 0.5008], ["Al", "4c", 0.2491, 0, 0.6663], ["Al", "4c", 0.2529, 0, 0.1684], ["Al", "4d", 0, 0.2492, 0.2504], ["Al", "4e", 0.5, 0.2496, 0.7495], ["Al", "8f", 0.2552, 0.2484, 0.4156]], "relaxed_in": "r²SCAN", "starting_structure": "a calculated one from the Alexandria database"}, "values": {"mean_charges_e": {"Mg": 1.56, "Ga": -0.99, "Al": -0.04}, "charges_of_unlike_sites_e": {"Al1": -0.03, "Al2": 0.04, "Al3": 0.08, "Al4": -0.11, "Al5": -0.13, "Al6": 0.01, "Al7": -0.07}, "mean_basin_volumes_Å3": {"Mg": 5.7, "Ga": 21.7, "Al": 16.7}}, "ground_state": {"method": "r²SCAN", "program": "our DFT code", "energy_above_hull_meV_per_atom": 70, "magnetic_order": "none"}, "run_times": {"this_property": ["Our DFT code, r²SCAN single point with Bader charges (16 atoms, 864 k-points): 20 s on 16 vCPUs (AMD EPYC)."]}}